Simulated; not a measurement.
{"material": "amorphous Si₀.₉Y₀.₁O₁.₉₅ on GaN", "family": "amorphous insulators on GaN and silicon carbide", "design": {"channel": "GaN", "host": "Si", "guest": "Y", "share": 0.1, "nitrogen": 0}, "what": "one cell of amorphous Si₀.₉Y₀.₁O₁.₉₅", "formula": "Y4O76Si35", "method": "Quenched from the melt with the learned potential PET-MAD, which also gave the vibrations, and relaxed with its cell in r²SCAN (our DFT code). The gap with vibrations is from one snapshot, so its difference from the gap at rest is noisy. A gap is at Γ. It passes over one filled level for every 20 anions, and up to as many empty ones that are spread over fewer than ten atoms. The optical permittivity is from r²SCAN in VASP.", "check_against_measurements": {"summary": "Barriers for holes were compared with 18 photoemission values from three groups, mostly of simple oxides on GaN. A change of insulator within one group's values was 0.63 eV off, against 1.03 eV for predicting no change, but among the metal oxides alone it was hardly better than predicting no change. Barriers for electrons failed the same check (1.6 eV off, no better than no change), and oxynitrides, the interface's own dipole and the other properties are unchecked.", "properties": {"barrier for holes": {"bar": "missed, with an error in a change of 0.63 eV, where 0.5 was allowed and predicting no change gives 1.03", "least_change_taken_as_resolved": "0.65 eV"}}, "failed": {"barrier for electrons": "an error in a change of 1.63 eV, against a bar of 0.50 and 1.60 for predicting no change"}}, "known_limit": "Against 12 measured cases on GaN and SiC, ten of this method's conduction edges were within about 0.8 eV, as often high as low. MgO's was about 3 eV too low, and that of an oxide of Al and Ti 1.5 eV too high. So a change in the barrier for electrons between insulators was no better than predicting none.", "caveats": ["By our own rule, a cell is partly crystallised if its cations' strongest Bragg peak is over half a perfect crystal's. Glassy ones have 0.15 to 0.4 of it, and some lie between.", "The hybrid's gaps of these glasses can miss those of real films by about 2 eV either way. Silica's is 9.9 eV against a measured 8.9 (Afanas'ev and Stesmans, 2000), and MgO's barriers on GaN are 2.3 eV for holes and 0.1 for electrons, against a measured 1.2 and 2.8 (Supardan and colleagues, 2019)."], "quench_ps": 13.8, "partly_crystallised": false, "density_g_cm3": 2.553, "optical_permittivity_zz": 2.306, "gap_ev": {"r2scan": 5.034, "hse06": 6.127, "dielectric_dependent_pbe0": 8.718, "dielectric_dependent_pbe0_with_vibrations": 8.356}, "cations": {"Si": {"anions_around": 4.0, "median_bond_angstrom": 1.618}, "Y": {"anions_around": 6.0, "median_bond_angstrom": 2.286}}, "largest_force_left_ev_angstrom": 0.04, "structure_from_learned_potential": {"lattice_angstrom": [[11.833, 0.0, 0.0], [0.0, 11.833, 0.0], [0.0, 0.0, 11.833]], "sites_fractional": [["Y", 0.3184, 0.6043, 0.7024], ["Si", 0.9468, 0.9356, 0.1873], ["Si", 0.8757, 0.2869, 0.9638], ["Si", 0.7464, 0.2463, 0.4838], ["Si", 0.7028, 0.0812, 0.9077], ["O", 0.3382, 0.3324, 0.5351], ["O", 0.8676, 0.0023, 0.5479], ["O", 0.3761, 0.0779, 0.9335], ["Si", 0.7338, 0.8202, 0.9213], ["O", 0.2446, 0.8962, 0.99], ["O", 0.7069, 0.6054, 0.2135], ["O", 0.0947, 0.2985, 0.7773], ["Si", 0.2469, 0.4344, 0.4943], ["O", 0.0776, 0.9297, 0.5542], ["O", 0.4448, 0.2735, 0.0169], ["O", 0.3118, 0.4029, 0.1433], ["O", 0.6481, 0.0893, 0.2003], ["O", 0.5582, 0.6255, 0.0459], ["O", 0.9023, 0.653, 0.3031], ["Si", 0.1146, 0.7522, 0.7558], ["O", 0.4072, 0.8901, 0.8349], ["Si", 0.7264, 0.5669, 0.5685], ["Si", 0.8003, 0.5621, 0.3057], ["Si", 0.7709, 0.1072, 0.2627], ["O", 0.2063, 0.6919, 0.8309], ["O", 0.2241, 0.4703, 0.7749], ["Y", 0.0468, 0.5012, 0.868], ["O", 0.059, 0.5984, 0.004], ["O", 0.7999, 0.1749, 0.9256], ["Si", 0.3237, 0.3579, 0.2722], ["O", 0.2267, 0.8391, 0.419], ["Si", 0.8714, 0.7073, 0.7299], ["Si", 0.998, 0.0363, 0.5812], ["O", 0.6714, 0.4601, 0.6331], ["O", 0.6042, 0.5136, 0.8493], ["O", 0.1243, 0.4116, 0.5442], ["O", 0.6653, 0.8884, 0.5688], ["Si", 0.6433, 0.6938, 0.1315], ["O", 0.7118, 0.1841, 0.6012], ["Y", 0.1081, 0.7692, 0.0338], ["O", 0.3722, 0.801, 0.2641], ["Si", 0.597, 0.4281, 0.7422], ["O", 0.7565, 0.9555, 0.927], ["Si", 0.4928, 0.7948, 0.8001], ["Si", 0.2196, 0.3355, 0.8052], ["O", 0.8597, 0.8216, 0.6599], ["O", 0.828, 0.6019, 0.6548], ["O", 0.6392, 0.3261, 0.4405], ["O", 0.3192, 0.2626, 0.7477], ["Si", 0.7784, 0.3393, 0.1871], ["Si", 0.2475, 0.8554, 0.2824], ["O", 0.9509, 0.8538, 0.0819], ["O", 0.5142, 0.783, 0.437], ["O", 0.6438, 0.333, 0.2192], ["O", 0.4522, 0.3878, 0.3129], ["O", 0.0339, 0.7302, 0.4649], ["Si", 0.8025, 0.8838, 0.5521], ["O", 0.2419, 0.3378, 0.9431], ["O", 0.426, 0.094, 0.1477], ["O", 0.0529, 0.0495, 0.9379], ["O", 0.7195, 0.769, 0.0467], ["O", 0.1776, 0.7571, 0.631], ["O", 0.3008, 0.5517, 0.5358], ["O", 0.8342, 0.2163, 0.2115], ["O", 0.8273, 0.9891, 0.2316], ["O", 0.2934, 0.2221, 0.2706], ["O", 0.5813, 0.7797, 0.217], ["O", 0.0599, 0.8631, 0.8142], ["Si", 0.4036, 0.3037, 0.6494], ["Si", 0.4645, 0.1395, 0.0116], ["Si", 0.3075, 0.964, 0.8949], ["O", 0.9067, 0.377, 0.8689], ["O", 0.0065, 0.0559, 0.7195], ["O", 0.5928, 0.1048, 0.9894], ["O", 0.4821, 0.7866, 0.6619], ["O", 0.9901, 0.2359, 0.0291], ["O", 0.4975, 0.2043, 0.6412], ["Si", 0.5099, 0.5719, 0.9313], ["Si", 0.1314, 0.8141, 0.511], ["Si", 0.5265, 0.0801, 0.2554], ["Y", 0.0059, 0.3003, 0.6083], ["O", 0.6457, 0.0844, 0.7819], ["O", 0.464, 0.4235, 0.6985], ["O", 0.0032, 0.6662, 0.7494], ["O", 0.1651, 0.7908, 0.2021], ["O", 0.1976, 0.1424, 0.089], ["O", 0.6176, 0.8098, 0.8473], ["O", 0.7518, 0.1394, 0.3939], ["O", 0.4107, 0.4841, 0.9595], ["O", 0.2406, 0.4216, 0.3564], ["O", 0.2207, 0.01, 0.796], ["O", 0.8366, 0.4381, 0.2622], ["Si", 0.9368, 0.7644, 0.374], ["Si", 0.2777, 0.1108, 0.1946], ["Si", 0.5748, 0.7854, 0.5579], ["Si", 0.0852, 0.0007, 0.816], ["O", 0.5093, 0.1848, 0.3369], ["O", 0.0213, 0.0493, 0.1611], ["O", 0.9843, 0.8703, 0.3041], ["O", 0.037, 0.1485, 0.5227], ["O", 0.8541, 0.3205, 0.5084], ["O", 0.452, 0.6678, 0.8452], ["O", 0.7979, 0.358, 0.0546], ["Si", 0.5634, 0.3117, 0.3288], ["Si", 0.3506, 0.3747, 0.0166], ["O", 0.7564, 0.5521, 0.4366], ["O", 0.635, 0.6665, 0.5784], ["Si", 0.0626, 0.1219, 0.0533], ["O", 0.8211, 0.7368, 0.854], ["Si", 0.6215, 0.1907, 0.6998], ["Si", 0.495, 0.8286, 0.3097], ["O", 0.8232, 0.8052, 0.4418], ["O", 0.2572, 0.9951, 0.2598], ["O", 0.6332, 0.3027, 0.7806], ["O", 0.5065, 0.9646, 0.3194]]}, "structure_after_r2scan": {"lattice_angstrom": [[12.155, -0.023, -0.185], [-0.023, 11.737, -0.014], [-0.185, -0.014, 11.649]], "sites_fractional": [["Y", 0.3088, 0.6072, 0.7109], ["Si", 0.9471, 0.9346, 0.1822], ["Si", 0.8754, 0.2866, 0.966], ["Si", 0.7458, 0.2391, 0.4831], ["Si", 0.6991, 0.0835, 0.9111], ["O", 0.3398, 0.3334, 0.5301], ["O", 0.8704, 0.0038, 0.5461], ["O", 0.3773, 0.0768, 0.9298], ["Si", 0.732, 0.8224, 0.9315], ["O", 0.2474, 0.8982, 0.9934], ["O", 0.6966, 0.6061, 0.2238], ["O", 0.0958, 0.2925, 0.7718], ["Si", 0.2513, 0.4371, 0.4899], ["O", 0.0713, 0.9231, 0.5523], ["O", 0.444, 0.2758, 0.012], ["O", 0.322, 0.4108, 0.1384], ["O", 0.6452, 0.0762, 0.1995], ["O", 0.5566, 0.6247, 0.0447], ["O", 0.8964, 0.6483, 0.3016], ["Si", 0.1097, 0.7514, 0.7605], ["O", 0.4018, 0.8837, 0.8357], ["Si", 0.7247, 0.5682, 0.5763], ["Si", 0.7943, 0.5608, 0.3112], ["Si", 0.7679, 0.1006, 0.2579], ["O", 0.2002, 0.6931, 0.8402], ["O", 0.215, 0.4708, 0.7716], ["Y", 0.0473, 0.4958, 0.8756], ["O", 0.0611, 0.5978, 0.0098], ["O", 0.7964, 0.1762, 0.9282], ["Si", 0.3345, 0.3659, 0.2695], ["O", 0.226, 0.8413, 0.4256], ["Si", 0.8695, 0.7097, 0.7393], ["Si", 0.9998, 0.0349, 0.5752], ["O", 0.6665, 0.46, 0.6336], ["O", 0.6047, 0.5107, 0.8518], ["O", 0.1305, 0.4081, 0.5295], ["O", 0.6747, 0.8913, 0.5626], ["Si", 0.638, 0.6938, 0.1354], ["O", 0.6975, 0.1773, 0.5949], ["Y", 0.11, 0.7703, 0.0341], ["O", 0.3678, 0.7998, 0.2706], ["Si", 0.5955, 0.4251, 0.7422], ["O", 0.7522, 0.9588, 0.9392], ["Si", 0.4958, 0.7999, 0.8], ["Si", 0.2168, 0.3349, 0.8003], ["O", 0.8618, 0.8231, 0.6646], ["O", 0.8243, 0.6005, 0.6675], ["O", 0.6507, 0.3281, 0.4316], ["O", 0.3156, 0.2655, 0.7438], ["Si", 0.7719, 0.3386, 0.1835], ["Si", 0.249, 0.8592, 0.288], ["O", 0.9534, 0.8541, 0.0737], ["O", 0.5204, 0.7797, 0.4362], ["O", 0.6394, 0.3316, 0.2065], ["O", 0.4611, 0.3926, 0.3124], ["O", 0.0377, 0.7228, 0.4587], ["Si", 0.8078, 0.8839, 0.5517], ["O", 0.2427, 0.3388, 0.9405], ["O", 0.4272, 0.0952, 0.1458], ["O", 0.058, 0.0543, 0.9371], ["O", 0.7196, 0.7667, 0.057], ["O", 0.171, 0.7526, 0.6353], ["O", 0.2996, 0.5545, 0.5415], ["O", 0.8235, 0.2135, 0.2065], ["O", 0.8293, 0.9879, 0.2199], ["O", 0.3048, 0.2288, 0.2694], ["O", 0.57, 0.7815, 0.2121], ["O", 0.06, 0.8655, 0.8163], ["Si", 0.4021, 0.3022, 0.6484], ["Si", 0.4647, 0.1409, 0.0091], ["Si", 0.3076, 0.9615, 0.8947], ["O", 0.9106, 0.3742, 0.8701], ["O", 0.0126, 0.0588, 0.7145], ["O", 0.5904, 0.1109, 0.9881], ["O", 0.4946, 0.8043, 0.6606], ["O", 0.9876, 0.2355, 0.0345], ["O", 0.4909, 0.1995, 0.6436], ["Si", 0.5107, 0.5715, 0.9263], ["Si", 0.1297, 0.81, 0.5105], ["Si", 0.5278, 0.0777, 0.2548], ["Y", 0.0147, 0.2977, 0.5959], ["O", 0.6436, 0.0798, 0.7816], ["O", 0.4649, 0.4199, 0.6996], ["O", 0.9988, 0.6677, 0.7583], ["O", 0.1631, 0.7992, 0.2058], ["O", 0.1959, 0.1453, 0.0936], ["O", 0.6142, 0.8136, 0.8599], ["O", 0.7525, 0.1321, 0.3913], ["O", 0.4091, 0.4864, 0.9473], ["O", 0.2539, 0.4337, 0.3494], ["O", 0.22, 0.0077, 0.7944], ["O", 0.8254, 0.4349, 0.268], ["Si", 0.9368, 0.76, 0.372], ["Si", 0.2823, 0.1147, 0.1964], ["Si", 0.5826, 0.7904, 0.5586], ["Si", 0.0886, 0.0034, 0.8151], ["O", 0.5171, 0.1863, 0.3341], ["O", 0.0239, 0.0478, 0.1635], ["O", 0.9796, 0.867, 0.3013], ["O", 0.0404, 0.1434, 0.5104], ["O", 0.8533, 0.3078, 0.5176], ["O", 0.4567, 0.6679, 0.8357], ["O", 0.7998, 0.3626, 0.0526], ["Si", 0.5688, 0.3139, 0.3221], ["Si", 0.3532, 0.3778, 0.0104], ["O", 0.7584, 0.554, 0.4449], ["O", 0.6383, 0.6703, 0.5865], ["Si", 0.0635, 0.1234, 0.0569], ["O", 0.8159, 0.7417, 0.8606], ["Si", 0.6159, 0.1861, 0.6975], ["Si", 0.4911, 0.8275, 0.3098], ["O", 0.8302, 0.8015, 0.4435], ["O", 0.2651, 0.9997, 0.2658], ["O", 0.6334, 0.2989, 0.7792], ["O", 0.5023, 0.9646, 0.3219]]}, "run_times": ["r²SCAN and HSE06 on the channel's crystal in our DFT code (4 atoms): 11 s on 16 vCPUs (Intel Xeon).", "melt, quench and vibrations of the glass with PET-MAD, 6 runs (115 atoms): 2,351 to 2,452 s each on 4 vCPUs (AMD EPYC).", "r²SCAN relaxation of the glass in our DFT code, 6 runs (115 atoms): 103 to 440 s each on 16 vCPUs (AMD EPYC).", "levels of the glass in our DFT code, once with HSE06 and twice with dielectric-dependent PBE0, 6 runs (115 atoms): 226 to 365 s each on 16 vCPUs (AMD EPYC).", "melt and quench of the insulator on the channel with PET-MAD, 10 runs (295 atoms): 897 to 1,769 s each on 16 vCPUs (AMD EPYC, Intel Xeon).", "r²SCAN relaxation of the stack in our DFT code, 10 runs (385 atoms): 435 to 673 s each on 16 vCPUs (AMD EPYC, Intel Xeon)."]}